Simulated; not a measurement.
{"film": "amorphous In₂O₃", "defect": "one added H", "method": "Plane-wave PAW DFT in VASP 6.6.1, with the potentials In_d, Ga_d_GW, Zn, O and H, at 450 eV, in a periodic amorphous cell of about 72 metal atoms, made self-consistent at the one k-point (¼, ¼, ¼). Each run begins with a rough one in PBEsol, which in a charged cell gives a BRMIX warning, as it starts from neutral atoms. Every run is a single point at a structure that r²SCAN relaxed in our DFT code, in a cell that a learned potential had quenched. A defect's structure is a minimum from a search about one site. It needn't be the lowest there, nor its charge the stable one. The cell has one defect for about 100 O, and a uniform background cancels any charge. Its O are matched to the perfect film's by the least movement, which also names any vacant site, and a distance from the defect is from the nearest of that site and its H. The O K edge is the absorption of X-rays by one O's 1s electron, in the dipole approximation, as the mean of three polarisations. The cell is made self-consistent, without spin, with a whole 1s electron or half of one taken from that O and from the cell, in the meta-GGA r²SCAN or LAK. With that density held, the empty levels are found at four special k-points. A line's energy is its level, plus the cost in total energy of the whole hole in the same functional, plus one constant for each method, which puts crystalline ZnO's highest peak at 537.6 eV, the median of seven published spectra, which span 1.1 eV. Lines are Gaussians, 1 eV wide at half height, and there are no vibrations or excitations of a second electron. Everything is for 528 to 548 eV. The edge is where the cross-section first reaches 0.25 Mb, the mean energy is weighted by it, and a peak is a maximum that stands out by 3% of the highest. An initial-state shift is the depth of r²SCAN's 1s level with no hole, less the mean in the perfect cell. For that, the levels of the half of the atoms that lie furthest from the defect are aligned with the perfect cell's. The O is the hydroxyl's, or at a vacancy the one within 4 Å whose level the vacancy changes most, up or down. It's compared with the O at the same site of the perfect film. A film's spectrum would be the mean over all its O. The initial-state shifts aren't corrected for the charged defect's periodic images or background. In, Ga and Zn count as bonded to O within 2.65, 2.35 and 2.5 Å, and to H within 2.45, 2.2 and 2.25, and H to O within 1.3.", "film's_making": "The film is modelled by 7 cubic, periodic and stoichiometric cells of 180 atoms, with no surface and no hydrogen of their own. A learned potential cooled each from a melt, at 30 K/ps from 1,900 to 700 K, at no pressure. Most compositions were cooled more slowly, but those like this one then tend to crystallise. 5 more of this film's cells were dropped for beginning to crystallise. r²SCAN relaxed the cells to zero pressure, though a cube keeps a shear stress of about 1 GPa, and aged them: it put a vacancy (neutral, and +2) or a proton at each O, or a hydride beside each metal atom, relaxed, undid that and relaxed again, and kept any form that was over 0.04 eV lower with no O–O or metal–metal bond. A wider search can still find lower ones. A sputtered or ALD film isn't made so, and its structure may differ.", "known_errors": "At three sites in r²SCAN with a whole hole, a 3×3×3 mesh in place of the four k-points changed the cross-section by 1% on average, and moved the edge and peaks by at most 0.1 eV, though a faint peak can come or go. No larger cell was tried, and no second code has repeated a spectrum.", "lab_check": "Six measured peaks of crystalline β-Ga₂O₃, In₂O₃ and Mg(OH)₂ were compared with our nearest ones. On the scale that we had fixed beforehand, from the highest peaks of ZnO and MgO, r²SCAN's with a whole hole were 1.0 eV off on average, or 30% of the peaks' spacing, which misses our bar of 15%. That matched different peaks of MgO, so after seeing the spectra we set the scale here on ZnO alone. On it the miss is 0.5 eV (15%) with a whole hole in either functional, which is no fresh test. Half a hole does as well on the oxides, but gives no separate first peak in the hydroxide. The heights weren't checked, and we found no measured spectrum of a film like these or of a defect.", "series": "O K edges: added H atoms in amorphous In₂O₃", "cell": {"name": "cell 1, site 159", "atoms_with_no_defect": "In72 O108", "side_Å": 13.46, "film's_density_g/cm³": 6.77}, "charge": "+1", "hydrogen_is": "a hydroxyl", "atoms_within_4_Å_of_the_defect_or_described_below,_by_their_numbers_in_this_cell,_xyz_in_Å": "H 180: 0.00 0.00 0.00; O 85: -0.71 0.03 0.70; O 116: 1.49 -0.45 -0.91; In 52: 0.66 0.15 2.49; In 32: -1.96 -1.74 -0.08; O 83: 0.26 1.95 -1.85; In 59: 0.34 2.83 0.04; O 159: 1.18 2.06 1.72; O 110: -2.62 0.17 -1.44; O 136: 1.56 -1.65 2.00; In 8: -2.75 1.18 0.49; O 165: -0.81 -2.51 -1.61; In 55: 2.58 -1.89 0.19; In 57: 0.91 -1.74 -2.53; In 14: 2.15 1.13 -2.15; In 17: -1.43 1.27 -2.94; O 88: -1.75 3.03 0.41; O 114: -1.70 -2.82 1.63; O 117: -3.43 -0.62 1.25; O 102: -0.75 -0.62 -3.79; O 122: -0.95 -0.58 3.78; O 109: 2.63 2.91 -0.70", "O": "atom 85", "is": "a hydroxyl's O", "neighbours_(and_how_many_O_each_metal_has)": "In at 2.25 Å (5 O), In at 2.30 Å (6 O), In at 2.35 Å (6 O); H at 0.996 Å", "from_the_defect_Å": 1.0, "in_the_perfect_film": "In at 2.15 Å (6 O), In at 2.15 Å (5 O), In at 2.22 Å (6 O), In at 2.60 Å (5 O)", "moved_from_there_Å": 0.27, "initial-state_shift_in_r²SCAN_eV": 0.83, "of_which_the_change_from_the_perfect_film_eV": 1.2, "absorption_in_the_perfect_film": {"cross-section_in_Mb_at_every_0.5_eV_from_528_eV": {"r²SCAN, whole hole": "0.00 0.00 0.00 0.01 0.03 0.07 0.18 0.36 0.67 0.94 0.96 0.86 0.66 0.54 0.54 0.63 0.71 0.77 0.81 0.80 0.73 0.66 0.64 0.67 0.61 0.48 0.41 0.37 0.34 0.29 0.27 0.25 0.23 0.23 0.25 0.25 0.25 0.27 0.28 0.31 0.34", "r²SCAN, half a hole": "0.00 0.00 0.01 0.03 0.07 0.13 0.23 0.42 0.69 0.90 1.02 0.95 0.76 0.62 0.64 0.74 0.80 0.85 0.94 0.98 0.89 0.84 0.91 0.93 0.78 0.64 0.56 0.48 0.41 0.36 0.32 0.29 0.28 0.28 0.28 0.28 0.29 0.29 0.32 0.34 0.35", "LAK, whole hole": "0.00 0.00 0.00 0.01 0.03 0.08 0.18 0.37 0.67 0.90 0.93 0.85 0.67 0.56 0.56 0.64 0.70 0.75 0.79 0.74 0.68 0.62 0.61 0.65 0.59 0.47 0.41 0.37 0.33 0.29 0.27 0.25 0.22 0.22 0.24 0.24 0.25 0.27 0.28 0.31 0.33"}, "peaks_in_eV_(and_Mb)": {"r²SCAN, whole hole": "532.8 (0.97), 537.1 (0.81), 539.5 (0.67)", "r²SCAN, half a hole": "533.1 (1.02), 537.4 (0.98), 539.3 (0.94)", "LAK, whole hole": "532.8 (0.93), 536.9 (0.79), 539.5 (0.65)"}, "edge_eV": {"r²SCAN, whole hole": 531.23, "r²SCAN, half a hole": 531.08, "LAK, whole hole": 531.21}, "mean_energy_eV": {"r²SCAN, whole hole": 537.79, "r²SCAN, half a hole": 537.91, "LAK, whole hole": 537.78}}, "absorption_with_the_defect": {"cross-section_in_Mb_at_every_0.5_eV_from_528_eV": {"r²SCAN, whole hole": "0.00 0.00 0.00 0.00 0.00 0.00 0.00 0.01 0.03 0.08 0.19 0.39 0.67 0.84 0.83 0.77 0.73 0.82 1.01 1.16 1.10 0.96 1.06 1.19 1.01 0.76 0.65 0.58 0.49 0.41 0.35 0.31 0.30 0.29 0.27 0.24 0.23 0.25 0.25 0.25 0.25", "r²SCAN, half a hole": "0.00 0.00 0.00 0.00 0.00 0.00 0.01 0.02 0.06 0.12 0.23 0.40 0.62 0.76 0.80 0.71 0.60 0.62 0.72 0.80 0.87 0.92 1.10 1.30 1.42 1.39 1.20 0.99 0.79 0.63 0.50 0.45 0.43 0.38 0.31 0.28 0.30 0.31 0.29 0.28 0.29", "LAK, whole hole": "0.00 0.00 0.00 0.00 0.00 0.00 0.00 0.00 0.02 0.06 0.16 0.34 0.60 0.83 0.87 0.85 0.81 0.86 0.99 1.14 1.13 0.96 0.97 1.09 0.97 0.74 0.63 0.58 0.50 0.42 0.36 0.32 0.29 0.29 0.28 0.25 0.23 0.24 0.24 0.24 0.25"}, "peaks_in_eV_(and_Mb)": {"r²SCAN, whole hole": "534.6 (0.85), 537.6 (1.16), 539.5 (1.19)", "r²SCAN, half a hole": "534.9 (0.80), 540.1 (1.43)", "LAK, whole hole": "535.0 (0.87), 537.7 (1.16), 539.5 (1.09)"}, "edge_eV": {"r²SCAN, whole hole": 533.18, "r²SCAN, half a hole": 533.09, "LAK, whole hole": 533.29}, "mean_energy_eV": {"r²SCAN, whole hole": 538.97, "r²SCAN, half a hole": 539.56, "LAK, whole hole": 538.99}}, "change_from_the_perfect_film_eV": {"edge": {"r²SCAN, whole hole": 1.95, "r²SCAN, half a hole": 2.0, "LAK, whole hole": 2.08}, "mean energy": {"r²SCAN, whole hole": 1.18, "r²SCAN, half a hole": 1.65, "LAK, whole hole": 1.21}}, "run_times": ["r²SCAN ground state, with core levels and field gradients, in VASP, 2 runs (180 to 181 atoms): 549 to 620 s each on 16 vCPUs (AMD EPYC, Intel Xeon).", "r²SCAN single point with a core hole, and its absorption at that density, in VASP, 2 runs (180 to 181 atoms): 2,349 to 3,042 s each on 16 vCPUs (AMD EPYC).", "r²SCAN single point with half a core hole, and its absorption at that density, in VASP, 2 runs (180 to 181 atoms): 1,566 to 2,931 s each on 16 vCPUs (Intel Xeon).", "LAK single point with a core hole, and its absorption at that density, in VASP, 2 runs (180 to 181 atoms): 1,453 to 2,217 s each on 16 vCPUs (AMD EPYC, Intel Xeon).", "LAK ground state, with core levels and field gradients, in VASP, 2 runs (180 to 181 atoms): 910 to 4,996 s each on 16 vCPUs (AMD EPYC)."]}